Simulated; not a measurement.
{"formula": "C8H16N2O2S2", "space_group": "P2_1/c", "property": "refractive index and optical absorption", "method": {"name": "r²SCAN+rVV10 by independent particles, moved to HSE06's gap, without excitons, local fields, phonons or spin–orbit coupling", "program": "dft", "known_error": "In our tests on three crystals of molecules or rare-gas atoms the refractive index was 6 to 9% too high, partly because their relaxed cells are denser than the measured ones."}, "notes": ["Local fields, which are strong in a molecule or a molecular ion, would lower the index most along its bonds, and can halve the birefringence, though they hardly changed a carbonate's.", "The onsets rest on HSE06's gap, which is too narrow in such crystals, and leave out excitons, which lower a real edge and so take back much of that error, or reverse it. In our two tests, that gap lay 0.3 and 0.4 eV above the measured edge of absorption.", "Coordinates of k are in the reciprocal axes of the conventional cell.", "The remaining notes are on the crystal's structure and ground state.", "In a crystal of molecules, the gap in r²SCAN+rVV10 was typically 35 to 45% narrower than by G₀W₀ in our tests."], "values": {"refractive_index_at_long_wavelengths": 1.72, "electronic_permittivity": 2.97, "refractive_index_at_589_nm": 1.77, "refractive_index_at_589_nm_by_polarisation": {"at 4° from a": 1.69, "along b": 1.7, "nearly perpendicular to the ab plane": 1.92}, "birefringence_at_long_wavelengths": 0.178, "birefringence_at_589_nm": 0.228, "abbe_number": 19, "onset_of_direct_absorption_at_1_per_μm_eV": 3.53, "onset_above_band_gap_eV": 0.58, "onset_of_direct_absorption_at_10_per_μm_eV": 4.0, "direct_absorption_at_589_nm_per_μm": 0, "efficiency_of_an_ideal_solar_cell_0.5_μm_thick_by_direct_absorption_percent": 1.5}, "structure": {"cell": {"a": 6.563, "b": 4.668, "c": 19.555, "beta": 108.77}, "sites": [["C", "4e", 0.0916, 0.0921, 0.4961], ["C", "4e", 0.2584, 0.2529, 0.9063], ["C", "4e", 0.2564, 0.1261, 0.3339], ["C", "4e", 0.4065, 0.2158, 0.8024], ["H", "4e", 0.0154, 0.0194, 0.6072], ["H", "4e", 0.01, 0.3162, 0.2622], ["H", "4e", 0.2156, 0.0244, 0.9015], ["H", "4e", 0.3041, 0.5994, 0.8422], ["H", "4e", 0.3737, -0.0138, 0.7999], ["H", "4e", 0.4183, 0.2705, 0.9466], ["H", "4e", 0.3823, 0.2095, 0.2476], ["H", "4e", 0.426, 0.751, 0.665], ["O", "4e", 0.0399, 0.1251, 0.2851], ["N", "4e", 0.1047, 0.0902, 0.4303], ["S", "4e", 0.2551, 0.2233, 0.0652]], "relaxed_in": "r²SCAN+rVV10", "starting_structure": "a measured one from the Crystallography Open Database"}, "ground_state": {"method": "r²SCAN+rVV10", "program": "dft", "energy_above_hull_meV_per_atom": 139, "magnetic_order": "none"}, "notes_on_the_results": {"notes": ["Every transition is moved up by 0.87 eV, which makes the least direct gap 2.94 eV, as in HSE06. That is also its band gap.", "The transition across r²SCAN+rVV10's least direct gap, at the zone-boundary point k = (0.5, 0, 0), is forbidden or nearly so: its Kane energy 2|p|²/m is under 0.01 eV. The first transition at that point whose mean Kane energy is 1 eV or more lies 1.07 eV higher.", "Direct absorption that is under 1 per μm, but can still matter in a thick piece, begins at the least direct gap of 2.94 eV.", "Some polarisation reaches 1 per μm at 3.45 eV, and each has done so by 4.69 eV. But they don't all reach it at once until 5.90 eV.", "Up to 10 eV, the mean ε₂, smoothed by 0.1 eV, has peaks of 3.9 at 4.2 eV, 2.3 at 6.0 eV and 2.9 at 6.5 eV.", "Sunlight (AM1.5G) offers 2.2 mA/cm² above the band gap of 2.94 eV, of which a film 500 nm thick on a mirror, with no reflection at its front, absorbs 0.6. With only the radiative loss of a perfect absorber with that gap, a film's efficiency would be 1.5%.", "The remaining notes are on the crystal's structure and ground state.", "Its volume ends 6% smaller than in the measured structure from which it began. The calculation leaves out thermal and zero-point expansion."]}, "run_times": {"this_property": ["HSE06 single point with band energies (60 atoms, 18 k-points, bands at 6 k-points): 42 s on 32 vCPUs (Intel Xeon).", "r²SCAN+rVV10 single point with independent-particle optics (60 atoms, 32 k-points, 16-point k-mesh for the optics, 223 bands, k·p interpolation between the k-points): 28 s on 16 vCPUs (Intel Xeon).", "r²SCAN+rVV10 single point with independent-particle optics (60 atoms, 32 k-points, 1 k-point for the optics, 77 empty bands): 26 s on 16 vCPUs (Intel Xeon).", "Together these used 37 vCPU-minutes."]}}